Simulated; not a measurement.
{"formula": "Y8CuAl3", "space_group": "P6_3mc", "property": "surface energy and work function", "of": {"face": "(0 0 0 1)", "terminations": ["Y, with 3 Y at 0.14 Å beneath it as cut", "Y, with Cu at 0.65 Å beneath it as cut"]}, "method": {"name": "r²SCAN on a slab", "program": "dft", "known_error": "In our r²SCAN tests, work functions were 0.2 eV too low on average and up to 0.7 (37 faces of 16 crystals), and five elements' mean surface energies within 21% of measurement; compounds' are untested."}, "notes": ["The surface stress is rough: in our test on one face of a metal, it went from 0.8 to 1.9 N/m with the mesh and the thickness.", "The slab's two sides differ, so its energy and stress are their means, and any pair of numbers is in the order of the terminations.", "The slab is bare and stoichiometric. A learned potential (PET-OMat) chose its cut and starting positions, from which r²SCAN relaxed it, with its middle held. A reconstruction may have been missed, and no other thickness was tried."], "structure": {"cell": {"a": 10.379, "c": 6.778}, "sites": [["Y", "2a", 0, 0, 0], ["Y", "2b", "1/3", "2/3", 0.1171], ["Y", "6c", 0.1717, 0.8283, 0.7655], ["Y", "6c", 0.473, 0.527, 0.4797], ["Cu", "2b", "1/3", "2/3", 0.7131], ["Al", "6c", 0.1647, 0.8353, 0.246]], "relaxed_in": "r²SCAN", "starting_structure": "a guess, made by putting other elements into another crystal's structure, and relaxing or resizing it with learned potentials", "slab": {"atoms": 48, "thickness_A": 13.6, "surface_cell": {"a": 10.38, "b": 10.38, "gamma": 120.0}}}, "values": {"mean_surface_energy_J_per_m2": 1.2, "work_function_eV": [2.74, 3.14], "mean_tensile_surface_stress_averaged_over_directions_N_per_m": 1.0, "outer_atoms_move_out_from_slab_middle_A": [{"Y": -0.14}, {"Y": -0.19}]}, "ground_state": {"method": "r²SCAN", "program": "dft", "energy_above_hull_meV_per_atom": 3, "magnetic_order": "none"}, "notes_on_the_results": {"notes": ["The cut breaks 17.2 Y–Y (3.35 to 3.60 Å), 16.1 Y–Al (3.26 to 3.74 Å) and 4.3 Y–Cu (2.74 to 2.97 Å) bonds per nm², for the two new faces together.", "Another cut of this face gives 1.24 J/m², as the mean of its two sides."]}, "run_times": {"this_property": ["The learned potential PET-OMat, first guess at the structure, which DFT may not use (24 atoms): 6 s on 4 vCPUs (AMD EPYC).", "The learned potential PET-OMat, screening and relaxations of candidate slabs, 3 runs (at most 96 atoms): from 79 s (1 face) to 4.3 min (11 faces) on 16 vCPUs, summing to 8.0 min.", "r²SCAN relaxation in a fixed cell, 6 runs (cell with vacuum): from 52 s (48 atoms, 16 k-points, 6 steps) to 12 min (96 atoms, 12 k-points, 6 steps) on 16 vCPUs, summing to 30 min.", "r²SCAN single point, 11 runs: from 24 s (24 atoms, 360 k-points) to 5.1 min (96 atoms, 24 k-points, cell with vacuum) on 16 vCPUs, summing to 22 min.", "Together these used 16 vCPU-hours.", "These runs were for 6 cuts of its faces together."]}}